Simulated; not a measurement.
{"formula": "KBiCd2F8", "space_group": "Pmmm", "property": "refractive index and optical absorption", "method": {"name": "r²SCAN by independent particles, moved to HSE06's gap, without excitons, local fields, phonons or spin–orbit coupling", "program": "dft", "known_error": "In our tests on 54 crystals with direct gaps over 1.2 eV, it missed the refractive index measured below the gap by 3% on average, while Abbe numbers were about a quarter too high, and absorption near the edge was often only half the measured."}, "notes": ["If p, d or f levels of Bi form a band edge, spin–orbit coupling mixes them, which can shrink the spread between polarisations.", "The onsets share the error of HSE06's gap. In our tests on 56 compounds of Tl, Pb or Bi, HSE06 without spin–orbit coupling missed the measured gap by 0.5 eV on average, and was usually too wide.", "Coordinates of k are in the reciprocal axes of the conventional cell.", "The remaining notes are on the crystal's structure and ground state.", "Without spin–orbit coupling, the gap in r²SCAN of a compound of Pb, Bi or Po can be far wider than the real one, as it is in PbTe and Bi₂Te₃.", "With spin–orbit coupling a gap in r²SCAN is usually too narrow, so it needn't be nearer the real one than the gap without."], "caution": "Some of these results are doubtful; see the notes after them.", "values": {"refractive_index_at_long_wavelengths": 1.63, "electronic_permittivity": 2.67, "refractive_index_at_589_nm": 1.65, "refractive_index_at_589_nm_by_polarisation": {"along a": 1.64, "along b": 1.66, "along c": 1.66}, "birefringence_at_long_wavelengths": 0.017, "birefringence_at_589_nm": 0.018, "abbe_number": 47, "onset_of_direct_absorption_at_1_per_μm_eV": 5.86, "onset_above_band_gap_eV": 0.3, "onset_of_direct_absorption_at_10_per_μm_eV": 6.17, "direct_absorption_at_589_nm_per_μm": 0, "efficiency_of_an_ideal_solar_cell_0.5_μm_thick_by_direct_absorption_percent": 0.0}, "structure": {"cell": {"a": 3.977, "b": 5.659, "c": 7.794}, "sites": [["K", "1a", 0, 0, 0], ["Bi", "1c", 0, 0, 0.5], ["Cd", "2t", 0.5, 0.5, 0.2357], ["F", "2o", 0.5, 0.2756, 0], ["F", "2p", 0.5, 0.2433, 0.5], ["F", "4u", 0, 0.2681, 0.2749]], "relaxed_in": "r²SCAN", "starting_structure": "a calculated one from the Alexandria database"}, "ground_state": {"method": "r²SCAN", "program": "dft", "energy_above_hull_meV_per_atom": 60, "magnetic_order": "none"}, "notes_on_the_results": {"notes": ["Every transition is moved up by 1.06 eV, which makes the least direct gap 5.86 eV, as in HSE06. The band gap in HSE06 is 5.56 eV, and without phonons nothing is absorbed between the two.", "The transition across r²SCAN's least direct gap, at the zone-boundary point k = (0, 0.5, 0), is allowed: its Kane energy 2|p|²/m is 1.83 eV, as a mean over polarisations (0.00 along a, 5.5 along b and 0.00 along c).", "Some polarisation reaches 1 per μm at 5.86 eV, and at 6.26 eV all of them do, a spread of 0.40 eV. By axis, it is first reached at 6.26 eV along a, 5.86 eV along b and 6.11 eV along c.", "Up to 13 eV, the mean ε₂, smoothed by 0.1 eV, has peaks of 2.1 at 6.8 eV, 2.7 at 8.9 eV and 2.1 at 11.2 eV.", "Spin–orbit coupling, which is left out, narrows the least direct gap by 0.35 eV, and may move the onsets by as much."]}, "run_times": {"this_property": ["HSE06 single point (12 atoms, 32 k-points): 17 s on 16 vCPUs (Intel Xeon).", "r²SCAN single point with independent-particle optics (12 atoms, 96 k-points, 48-point k-mesh for the optics, 98 bands, k·p interpolation between the k-points): 81 s on 4 vCPUs (Intel Xeon).", "r²SCAN single point with independent-particle optics (12 atoms, 96 k-points, 1 k-point for the optics, 24 empty bands): 21 s on 4 vCPUs (Intel Xeon).", "Together these used 11 vCPU-minutes."]}}